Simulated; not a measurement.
{"formula": "ZrMnAs", "space_group": "Pnma", "property": "altermagnetism and spin splitting", "method": {"name": "r²SCAN", "program": "The DFT code and BoltzTraP2 26.3.1", "known_error": "Its classing of a given order agreed with a second analysis for all 137 antiferromagnets in our tests, and r²SCAN overstated the largest splitting by 40% in the one metal that we set against photoemission (Yang et al., arXiv:2405.12575)."}, "notes": ["The remaining notes are on the crystal's structure and ground state.", "r²SCAN can give a metal moments that are too large, or that the real one lacks, and can choose the wrong order.", "r²SCAN's large moments on Mn made several metals' volumes over 5% too large in our tests."], "values": {"is_altermagnet": true, "largest_spin_moment_within_a_sphere_μB": 3.19, "wave_type": "d", "mean_splitting_in_the_top_1_eV_of_filled_states_eV": 0.067, "mean_splitting_in_the_bottom_1_eV_of_empty_states_eV": 0.084, "largest_splitting_in_those_filled_states_eV": 0.358, "largest_spin_polarisation_of_a_current_percent": 7, "is_clearly_below_other_sorts_of_order": null, "best_other_order_less_best_altermagnet_meV_per_magnetic_atom": 26}, "structure": {"cell": {"a": 6.675, "b": 3.776, "c": 7.886}, "sites": [["Zr", "4c", 0.0358, 0.25, 0.171], ["Mn", "4c", 0.1368, 0.25, 0.5595], ["As", "4c", 0.2621, 0.25, 0.8672]], "relaxed_in": "r²SCAN", "starting_structure": "a calculated one, made by putting other elements into a structure from the Materials Project or the Crystallography Open Database and relaxing it with the learned potential PET-OMat"}, "ground_state": {"method": "r²SCAN", "program": "dft", "energy_above_hull_meV_per_atom": 21, "magnetic_order": "antiferromagnetic"}, "notes_on_the_results": {"notes": ["In the calculated order, spins are parallel out to 3.78 Å, and opposed in all of the Mn–Mn pairs at 4.49 Å and in all at 4.63 Å. The real crystal's pattern can be another.", "It is an altermagnet, of d-wave type. No translation or inversion takes one spin's atoms to the other's, but a twofold screw rotation does. So the two spins' bands are split, with a sign that changes across two surfaces through Γ. Of the orders that were searched, the best that isn't an altermagnet lies 28 meV per Mn higher. That compares the best order of each sort on the structure and k-points of the search's rougher runs, and so leaves out what each gains by relaxing. An order that alternates from cell to cell is no altermagnet. For each of the 7 distinct ways to double the cell, the one that is most like this order was also run, with no atom moved from this order's own relaxed structure. The lowest of those, which alternates across the (001) planes, lies 26 meV per Mn higher. The energy that is given for the best other order counts the lowest of the doubled cells too.", "The splittings leave out spin–orbit coupling, and are between each band and the same band of the other spin at its k-point. A mean splitting is over a mesh of 1,009 k-points that is skewed to keep off the planes where symmetry allows no splitting. The largest splitting found in the top 1 eV of the filled states is 0.36 eV, between −0.51 and −0.15 eV from the Fermi level, at a point near k = (0.14, 0.33, 0.17). Bands are paired in order of energy, which understates a splitting where they cross. By BoltzTraP2, at 300 K and with one relaxation time for both spins, a current is polarised by up to 7%, one way roughly along [1 0 1] and the other way roughly along [1 0 −1]. Here k is in the reciprocal axes of the conventional cell.", "The remaining notes are on the crystal's structure and ground state.", "Against the structure on which the magnetic orders were first compared, the lowest one's relaxation shifts atoms by up to 0.05 Å."]}, "run_times": {"this_property": ["r²SCAN single point with band energies (12 atoms, 480 k-points, bands at 504 k-points, spin-polarised): 65 s on 16 vCPUs (AMD EPYC).", "BoltzTraP2, band interpolation and Boltzmann transport for one spin (12 atoms, 8 bands, 280 irreducible k-points): 3 s on 16 vCPUs (AMD EPYC).", "r²SCAN single point, 8 runs (spin-polarised): from 20 s (12 atoms, 288 k-points) to 86 s (24 atoms, 144 k-points) on 16 vCPUs (AMD EPYC), summing to 5.9 min.", "Together these used 1.9 vCPU-hours."]}}